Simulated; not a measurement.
{"formula": "GaAl4Sb5", "space_group": "Imm2", "property": "orbital make-up of the electronic states", "method": {"name": "r²SCAN+rVV10, with Löwdin's projections of the states", "program": "our DFT code", "known_error": "In our tests on 61 crystals, our DFT code and VASP agreed within 0.05 eV on a centre and 1 point on a share nine times in ten, but another choice of orbitals often changes a share by 10 to 60% of itself, and typically moves a centre by 0.1 eV, or by 0.3 for an early metal's d and 0.7 for a metal's p."}, "notes": ["Our DFT code projects the states on free atoms' orbitals, made orthogonal by Löwdin's method, and our own script averages over energy, so counts and shares are approximate.", "A shell's centre is the mean energy of the middle 80% of its filled states, over all its element's atoms, and its marks are the means around their 10% and 90% points. Its count includes its share of the bonds, so a formally empty shell has one too.", "Energies are from the valence-band top, and states are counted down to −17 eV. A shell may have gaps between its marks, so its centre is a mean and needn't be a level. Weight in a distant band can pull a mark far out, and the centre too.", "The shares of the highest filled and the lowest empty state are means over any states that are degenerate with them. Those within 0.3 eV can differ, since a flatter band nearby can outweigh that state.", "The rest of the states lies in shells that aren't named, such as most elements' outer s, or in no orbital, as between the atoms.", "These states are calculated without spin–orbit coupling, which would split Sb 5p.", "The remaining notes are on the crystal's structure and ground state.", "The gap in r²SCAN+rVV10 is typically 20 to 30% too narrow, by our tests.", "With spin–orbit coupling a gap in r²SCAN+rVV10 is usually too narrow, so it needn't be nearer the real one than the gap without."], "values": {"filled_shells": {"Ga 4s": {"electrons_per_atom": 1.1, "centre_eV": -6.76, "lower_mark_eV": -10.5, "upper_mark_eV": -3.8}, "Ga 4p": {"electrons_per_atom": 2.0, "centre_eV": null, "lower_mark_eV": null, "upper_mark_eV": -1.1}, "Al 3p": {"electrons_per_atom": 1.9, "centre_eV": null, "lower_mark_eV": null, "upper_mark_eV": -1.2}, "Sb 5s": {"electrons_per_atom": 1.4, "centre_eV": -9.5, "lower_mark_eV": -10.6, "upper_mark_eV": -6.1}, "Sb 5p": {"electrons_per_atom": 3.6, "centre_eV": -2.65, "lower_mark_eV": -5.5, "upper_mark_eV": -0.9}}, "shares_within_0.3_eV_of_the_valence_band_top_percent": {"Sb 5p": 80, "Al 3p": 13, "Ga 4p": 5, "the rest": 2}, "shares_within_0.3_eV_of_the_conduction_band_bottom_percent": {"Al 3p": 29, "Sb 5p": 21, "Sb 5s": 13, "Ga 4s": 12, "Ga 4p": 6, "the rest": 20}, "shares_of_the_highest_filled_state_percent": {"Sb 5p": 84, "Al 3p": 10, "Ga 4p": 3, "the rest": 3}, "shares_of_the_lowest_empty_state_percent": {"Ga 4s": 24, "Sb 5s": 21, "Al 3p": 18, "Sb 5p": 16, "Ga 4p": 4, "the rest": 17}}, "structure": {"cell": {"a": 4.35, "b": 21.729, "c": 6.142}, "sites": [["Ga", "2a", 0, 0, 0], ["Al", "4d", 0, 0.1996, 0.0005], ["Al", "4d", 0, 0.4004, 0.0001], ["Sb", "2b", 0, 0.5, 0.7476], ["Sb", "4d", 0, 0.0994, 0.7503], ["Sb", "4d", 0, 0.2999, 0.7506]], "relaxed_in": "r²SCAN+rVV10", "starting_structure": "a calculated one from the Materials Project"}, "ground_state": {"method": "r²SCAN+rVV10", "program": "our DFT code", "energy_above_hull_meV_per_atom": 1, "magnetic_order": "none"}, "notes_on_the_results": {"notes": ["Part of Ga 4p lies far down, among the s bands, which pull its lower mark down to −9.7 eV, and can pull its centre too, which comes out at −3.61 eV, so neither is given as a value.", "Part of Al 3p lies far down, among the s bands, which pull its lower mark down to −9.7 eV, and can pull its centre too, which comes out at −3.73 eV, so neither is given as a value."]}, "run_times": {"this_property": ["Our DFT code, r²SCAN+rVV10 single point with density of states (10 atoms, 6×6×6 k-mesh, 13×13×13 k-mesh for the density of states): 65 s on 16 vCPUs (AMD EPYC)."]}}